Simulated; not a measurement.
{"formula": "Sc4BBrCl4", "space_group": "C2/m", "property": "relaxed structure and formation energy", "method": {"name": "r²SCAN", "program": "dft", "known_error": "On oxides and halides in our tests, it missed measured formation enthalpies by 0.07 eV per atom and volumes by 1% on average. Its competing phases and elements may have used any of our builds. Put on one zero, their energies agreed within 0.13 meV per atom in nine of ten, but about one magnetic run in fifty ended in another state."}, "notes": ["A learned potential took the relaxation's first steps, and DFT finished it. No distortion of lower symmetry was looked for, except any that an order of spins or orbitals brings, so the crystal may be unstable against one.", "The hull is built from a list of measured and predicted phases of these elements, in the same method. Most of those were relaxed by a learned potential and then loosely by DFT, which in a few left the potential's cell as it was.", "In our tests the cohesive energies of 22 transition metals missed by 0.4 eV per atom on average, and a compound carries its elements' errors in proportion.", "The states at the Fermi level are averaged over about 0.1 eV.", "A label such as Sc1 counts that element's sites, in the structure's order.", "Our list of phases has no other structure of this formula, so none was compared."], "values": {"formation_energy_eV_per_atom": -1.836, "energy_above_hull_meV_per_atom": 0, "cohesive_energy_eV_per_atom": 4.72, "band_gap_eV": 0.0, "states_at_fermi_level_per_eV_per_atom": 0.41, "unenhanced_sommerfeld_coefficient_mJ_per_K2_per_mol_of_atoms": 0.97, "density_g_per_cm3": 3.19, "volume_Å3_per_atom": 21.48, "magnetic_order": "none", "dimensions_of_bonding": 3, "is_polar": false, "nearest_neighbours_Å": {"Sc–B": 2.28, "Sc–Cl": 2.56, "Sc–Br": 2.89}, "neighbours": {"Sc1": "1 B at 2.28 Å, 5 Cl (2 at 2.56, 2 at 2.62 and 1 at 2.86 Å) and 4 Sc (2 at 3.28 and 2 at 3.32 Å) [ScBCl₅ octahedron, uneven bonds, angles 80 to 98°]", "Sc2": "2 B at 2.38 Å, 2 Cl at 2.62 and 2.70 Å, 2 Br at 2.89 Å and 5 Sc (1 at 3.11, 2 at 3.28 and 2 at 3.32 Å) [ScB₂Cl₂Br₂ octahedron, angles 77 to 98°]", "B": "6 Sc (2 at 2.28 and 4 at 2.38 Å)", "Br": "4 Sc at 2.89 Å", "Cl1": "4 Sc (2 at 2.62, 1 at 2.70 and 1 at 2.86 Å)", "Cl2": "3 Sc (2 at 2.56 and 1 at 2.62 Å)"}, "lowest_mixture_of_other_formulas": [{"formula": "Sc4BCl5", "space_group": "C2/m", "share_of_atoms": 0.667, "formation_energy_eV_per_atom": -1.902, "structure_is_from": "OQMD"}, {"formula": "Sc4BBr3Cl2", "space_group": "C2/m", "share_of_atoms": 0.333, "formation_energy_eV_per_atom": -1.698, "structure_is_from": "OQMD"}], "energy_above_that_mixture_meV_per_atom": -2}, "structure": {"cell": {"a": 16.094, "b": 3.607, "c": 7.622, "beta": 103.85}, "sites": [["Sc", "4i", 0.146, 0, 0.0775], ["Sc", "4i", 0.5009, 0, 0.2048], ["B", "2a", 0, 0, 0], ["Br", "2c", 0, 0, 0.5], ["Cl", "4i", 0.329, 0, 0.1533], ["Cl", "4i", 0.3323, 0, 0.6771]], "relaxed_in": "r²SCAN", "before_relaxation": {"source": "a calculated one from the Open Quantum Materials Database", "space_group": "C2/m", "cell": {"a": 16.269, "b": 3.603, "c": 7.67, "beta": 103.46}, "sites": [["Sc", "4i", 0.144, 0, 0.0764], ["Sc", "4i", 0.5, 0, 0.2038], ["B", "2a", 0, 0, 0], ["Br", "2c", 0, 0, 0.5], ["Cl", "4i", 0.3295, 0, 0.152], ["Cl", "4i", 0.335, 0, 0.679]]}}, "notes_on_the_results": {"notes": ["Through its 5 Cl, Sc1 shares edges with 4 Sc, and corners with 5 Sc (Sc–Cl–Sc 77 to 177°). Through its 2 Br and 2 Cl, Sc2 shares an edge with 1 Sc, and corners with 9 Sc (Sc–Cl/Br–Sc 77 to 180°). That count leaves out B.", "The formation energy is relative to hcp Sc (ferromagnetic in r²SCAN, unlike the real metal; the moments lower that metal by about 40 meV per Sc atom), α-rhombohedral B, solid Br₂ and Cl₂ molecules.", "The relaxed crystal is itself among the listed phases, one from OQMD.", "No lower state came from starting with parallel or opposed spins."]}, "run_times": {"relaxation_and_ground_state": ["The learned potential PET-MAD, first guess at the structure, which DFT may not use (10 atoms): 11 s on 4 vCPUs (Intel Xeon).", "r²SCAN single point, 10 runs (10 atoms): from 10 s (96 k-points, light settings) to 35 s (96 k-points, spin-polarised, light settings) on 4 vCPUs (Intel Xeon), summing to 3.1 min.", "r²SCAN single point, 3 runs: from 9 s (20 atoms, 60 k-points, spin-polarised, light settings) to 17 s (20 atoms, 54 k-points, spin-polarised, light settings) on 16 vCPUs, summing to 41 s.", "r²SCAN relaxation (10 atoms, 192 k-points, 6 steps): 26 s on 16 vCPUs (Intel Xeon).", "r²SCAN single point with band energies (10 atoms, 225 k-points, bands at 282 k-points): 18 s on 16 vCPUs (Intel Xeon).", "Together these used 36 vCPU-minutes."]}}